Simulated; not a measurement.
{"guest": "Cl", "face": "Cu(111)", "about": "Cl on the face and between the atoms under it. That bears on whether it gathers at the face of a growing film of Cu, or is buried in it.", "coverage": "1 Cl atom in the cell, or 2.0 on each nm²", "method": "Plane-wave PAW DFT in VASP 6.6.1, with its usual datasets at 450 eV. rev-vdW-DF2 made the structures, from the proposals of the learned potential PET-MAD. RPBE, BEEF-vdW and r²SCAN+rVV10 are single points on those, with all lengths scaled to each one's own lattice. The face is an ideal one, in a small cell with no other defect, and energies are electronic unless they say otherwise. The slab is Cu54, 10.4 Å thick with its lowest 18 atoms held, in a cell of 0.51 nm² by 23.9 Å. Its k-mesh is 3×3 for structures and 7×7 for energies, which are extrapolated from a Gaussian smearing of 0.2 eV, and have a dipole correction. The slab's runs have no spin, and each state was tested for a magnet from one start in rev-vdW-DF2. Against rev-vdW-DF2's, lengths are +2.0% in RPBE, +1.6% in BEEF-vdW, -1.0% in r²SCAN+rVV10. A depth is measured from the surface that a ball of radius 4 Å traces as it rolls over the film's nuclei. An atom is on the face where that is negative, shallow down to 2.15 Å, and deep from there to 4.3 Å.", "search": "PET-MAD relaxed 50 starts of the atom, on the face and under it, and found 5 minima that leave the other atoms on their sites. DFT relaxed the lowest few of each zone, and also started in up to three shallow holes where PET-MAD has no minimum. A zone's state is the lowest that ended there. Any structure in which whole planes of the film had slid was set aside, even if lower, since these values are for the unfaulted film. PET-MAD then tried 43 bands between near minima, and 48 pushes of the atom. A top is the highest saddle that DFT converged on the lowest route that was found between two states, and was followed down on both sides. A route may begin at any site on the face whose depth is less than −0.8 Å, since moves along the face are taken to be easier. A lower state or route may exist, and a hop this near the face needn't have the bulk's barrier. Last, as a test, each buried state with a film atom over 0.6 Å off its clean site was shaken at random, by about 0.08 Å an atom, and relaxed again. One such shake can miss an unstable state.", "known_errors": ["Our check against measurements, mostly quoted ones, had only lone atoms in pure metals, with no halogen and only two on a lattice site. It added the interstitials' zero-point energies. For the deepest H's energy against the enthalpy of solution in the bulk, in 14 cases (H), rev-vdW-DF2 was off by a mean 0.11 eV (24% of their mean size), and by 21% in the changes between them, which met our mark. The first figure is 42% in RPBE, 52% in BEEF-vdW and 23% in r²SCAN+rVV10. For the face's state against the deepest, beside the enthalpy of segregation, in 15 cases (C, S, Si and H), rev-vdW-DF2 was off by a mean 0.29 eV (23% of their mean size), and by 56% in the changes between them, which missed our mark. The first figure is 25% in RPBE, 25% in BEEF-vdW and 30% in r²SCAN+rVV10. Those on a lattice site were off by 0.70 eV (50%) and 0.75 eV (79%), against measurements that we had marked beforehand as weak.", "For the barriers against measured ones, most of which are of diffusion in the bulk and were set beside the inner hop's, in 15 cases (C, H, N and O), rev-vdW-DF2 was off by a mean 0.24 eV (18% of their mean size), and by 34% in the changes between them, which missed our mark. The first figure is 17% in RPBE, 19% in BEEF-vdW and 19% in r²SCAN+rVV10.", "In random samples, the differences between a case's states and tops moved by a mean 0.01 eV (1% of their mean size) and at most 0.10 eV, in 174 cases, with two more k-points each way in rev-vdW-DF2. Lone atoms' formation energies then moved by a mean 0.01 eV (1% of their mean size) and at most 0.14 eV, in 171 cases. The Bader charges' grid wasn't tested.", "Our DFT code, a second code with its own datasets, differed on the energies between states and tops by a mean 0.02 eV (1% of their mean size) and at most 0.14 eV, in 122 cases, and in r²SCAN+rVV10 by a mean 0.02 eV (1% of their mean size) and at most 0.15 eV, in 122 cases. It didn't repeat the formation energies.", "On lattice sites, a larger slab moved those differences in rev-vdW-DF2 by a mean 0.11 eV (13% of their mean size) and at most 0.53 eV, in 18 cases, and the formation energies by a mean 0.09 eV (5% of their mean size) and at most 0.59 eV, in 20 cases.", "Between the atoms, a larger slab moved those differences in rev-vdW-DF2 by a mean 0.08 eV (4% of their mean size) and at most 0.37 eV, in 9 cases, and the formation energies by a mean 0.05 eV (4% of their mean size) and at most 0.20 eV, in 9 cases.", "With three times the starts, on the same potential, 1 of 119 states and 1 of 15 tops were new or over 0.05 eV lower."], "states": {"on the face": {"formation_energy_eV": {"from": "HCl less ½ H2, in the gas", "rev-vdW-DF2": -1.15, "RPBE": -0.74, "BEEF-vdW": -0.99, "r²SCAN+rVV10": -1.34, "range": "0.60 eV, 57% of their mean size", "signs": "agree"}, "in_rev-vdW-DF2": {"depth_Å": -2.14, "height_over_the_clean_face's_outermost_atoms_Å": 1.89, "nearest_neighbours_Å": {"Cu": [2.39, 2.39, 2.39]}, "bader_charge_e": -0.5, "largest_move_of_a_film_atom_Å": 0.07, "strain_energy_of_the_film_without_its_guests_on_the_structures_mesh_eV": 0.06, "wavenumbers_cm-1": "75 93 210", "it_and_its_neighbours_Å": "Cl 0.00 0.00 1.89; Cu 1.32 0.76 0.06; Cu -1.32 0.76 0.05; Cu 0.00 -1.52 0.05"}}, "shallow": "No minimum was found that leaves the other atoms on their sites. DFT's starts there ended 2 on the face.", "deep": {"formation_energy_eV": {"from": "HCl less ½ H2, in the gas", "rev-vdW-DF2": 3.61, "RPBE": 3.92, "BEEF-vdW": 3.46, "r²SCAN+rVV10": 4.07, "range": "0.61 eV, 16% of their mean size", "signs": "agree"}, "energy_over_that_on_the_face_eV": {"rev-vdW-DF2": 4.75, "RPBE": 4.66, "BEEF-vdW": 4.45, "r²SCAN+rVV10": 5.41, "range": "0.96 eV, 20% of their mean size", "signs": "agree"}, "in_rev-vdW-DF2": {"depth_Å": 2.53, "height_over_the_clean_face's_outermost_atoms_Å": -2.1, "nearest_neighbours_Å": {"Cu": [2.3, 2.33, 2.33, 2.33, 2.42]}, "bader_charge_e": -0.53, "largest_move_of_a_film_atom_Å": 1.43, "strain_energy_of_the_film_without_its_guests_on_the_structures_mesh_eV": 3.67, "wavenumbers_cm-1": "181 182 219", "it_and_its_neighbours_Å": "Cl 0.00 0.00 -2.10; Cu 0.00 0.61 -4.31; Cu 0.00 2.30 -1.74; Cu -1.90 -0.30 -0.77; Cu 1.91 -0.30 -0.78; Cu 0.01 -2.42 -2.05"}}}, "barriers": {"rates": "By transition-state theory for one atom, at kT/h over the highest in free energy of the top and the two states, with no tunnelling or count of equivalent paths. Only that atom vibrates, harmonically and as in rev-vdW-DF2, with modes under 50 cm⁻¹ raised to that. At a top it has the two modes across its own motion.", "°C": [200, 300, 400], "from the face to the deep state": {"route": "PET-MAD's route has 4 saddles, of which DFT tried the highest 3.", "inward": {"barrier_eV": {"rev-vdW-DF2": 4.77, "RPBE": 4.68, "BEEF-vdW": 4.47, "r²SCAN+rVV10": 5.42, "range": "0.95 eV, 20% of their mean size"}, "rev-vdW-DF2_zero_point_change_to_the_top_eV": 0.0, "rev-vdW-DF2_prefactor_at_300_°C_per_s": "1.1e+12", "log10_rate_constant_per_s": {"rev-vdW-DF2": [-38.8, -29.9, -23.7], "RPBE": [-37.8, -29.1, -23.0], "BEEF-vdW": [-35.6, -27.3, -21.4], "r²SCAN+rVV10": [-45.7, -35.7, -28.6], "range": [10.1, 8.4, 7.2]}}, "outward": {"no_single_barrier_or_rate": "On PET-MAD the route passes a minimum 0.7 eV under this state, at a depth of 2.2 Å, from which it has to climb 0.3 eV. If it is that deep, it would hold the atom, and the top's height wouldn't give the time that this way takes.", "top_over_this_state_eV": {"rev-vdW-DF2": 0.02, "RPBE": 0.02, "BEEF-vdW": 0.02, "r²SCAN+rVV10": 0.02, "range": "0.00 eV, of values near zero"}}, "top_in_rev-vdW-DF2": {"depth_Å": 2.52, "height_over_the_clean_face's_outermost_atoms_Å": -2.09, "nearest_neighbours_Å": {"Cu": [2.31, 2.34, 2.34, 2.35, 2.41]}, "bader_charge_e": -0.53, "largest_move_of_a_film_atom_Å": 1.63, "strain_energy_of_the_film_without_its_guests_on_the_structures_mesh_eV": 3.65, "wavenumbers_cm-1": "186 214", "it_and_its_neighbours_Å": "Cl 0.00 0.00 -2.09; Cu -0.21 0.65 -4.30; Cu -0.23 2.30 -1.77; Cu -2.00 -0.25 -0.92; Cu 1.82 -0.35 -0.64; Cu -0.23 -2.40 -2.05"}, "minima_on_its_two_sides_in_rev-vdW-DF2": {"outer": {"is": "with one of the film's atoms moved by over 1.5 Å", "depth_Å": 2.23, "eV_against_the_top_on_the_structures_mesh": -0.83}, "inner": {"is": "deep", "depth_Å": 2.52, "eV_against_the_top_on_the_structures_mesh": -0.01}}}}, "doubts": ["Some of these results are doubtful; see the notes after them."], "notes_on_the_results": {"doubts": ["The deep state has a whole plane of the film shifted sideways by 0.4 Å, so its energy may depend on the slab's size.", "The deep state isn't the lowest that was found. A structure with one of the film's atoms moved by over 1.5 Å lies 0.81 eV lower, in rev-vdW-DF2 on the structures' mesh, and such structures weren't sought for themselves.", "The top before the deep state has a whole plane of the film shifted sideways by 0.3 Å, so its energy may depend on the slab's size."]}, "run_times": ["rev-vdW-DF2 single points on a crystal at several volumes in VASP (1 atoms): 406 s on 16 vCPUs (AMD EPYC).", "RPBE single points on a crystal at several volumes in VASP (1 atoms): 24 s on 16 vCPUs (AMD EPYC).", "BEEF-vdW single points on a crystal at several volumes in VASP (1 atoms): 333 s on 16 vCPUs (AMD EPYC).", "r²SCAN+rVV10 single points on a crystal at several volumes in VASP (1 atoms): 81 s on 16 vCPUs (AMD EPYC).", "a search with the learned potential PET-MAD, 5 runs (54 to 55 atoms): 16 to 1,972 s each on 16 vCPUs (AMD EPYC, Intel Xeon).", "rev-vdW-DF2 relaxation of a slab in VASP, with the learned potential PET-MAD choosing the steps, 10 runs (54 to 55 atoms): 423 to 3,445 s each on 16 vCPUs (AMD EPYC, Intel Xeon).", "rev-vdW-DF2 single point on a slab in VASP, with Bader's charges by critic2, 4 runs (54 to 55 atoms): 702 to 1,378 s each on 16 vCPUs (AMD EPYC).", "RPBE, BEEF-vdW and r²SCAN+rVV10 single points on a slab in VASP, 4 runs (54 to 55 atoms): 5,822 to 8,402 s each on 16 vCPUs (AMD EPYC).", "rev-vdW-DF2 test for spin in VASP (54 atoms): 940 s on 16 vCPUs (AMD EPYC).", "rev-vdW-DF2 test for spin, force constants of a guest, and single point without it in VASP, 3 runs (55 atoms): 1,728 to 2,959 s each on 16 vCPUs (AMD EPYC, Intel Xeon).", "rev-vdW-DF2 search for a saddle in VASP, with the learned potential PET-MAD choosing the steps, 3 runs (55 atoms): 1,562 to 1,874 s each on 16 vCPUs (AMD EPYC).", "rev-vdW-DF2 relaxations from a saddle's two sides in VASP, with the learned potential PET-MAD choosing the steps (55 atoms): 2,571 s on 16 vCPUs (AMD EPYC).", "rev-vdW-DF2 band between two minima in VASP, with the learned potential PET-MAD choosing the steps (55 atoms): 11,532 s on 32 vCPUs (AMD EPYC).", "rev-vdW-DF2 relaxation of a molecule, and its single points in four functionals, in VASP, 2 runs (2 atoms): 132 to 182 s each on 16 vCPUs (AMD EPYC)."]}